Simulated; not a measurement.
{"formula": "CoMn2Ti3(PO4)6", "space_group": "P1", "property": "magnetic ground state among collinear orders", "method": {"name": "r²SCAN+U (U = 2.3 eV on Co, 1.7 eV on Mn and 1.4 eV on Ti)", "program": "dft", "known_error": "On oxides and halides with a U in our tests, it told rightly whether a magnet has a net moment or is an antiferromagnet in 158 of 184, missed measured ordered moments by 0.3 μB on average, and gave an order to 10 of 11 that really have none. Its competing phases and elements may have used any of our builds. Put on one zero, their energies agreed within 0.13 meV per atom in nine of ten, but about one magnetic run in fifty ended in another state."}, "notes": ["The moments are spins alone, and a site's is that within a sphere whose radius is about 0.4 of its atom's shortest bond.", "A label such as Mn2 counts that element's sites, in the structure's order.", "In our tests on oxides, the gap in r²SCAN with a U missed measured ones by 0.5 eV on average, and was about as often too wide as too narrow.", "With a U, an order of the d orbitals can distort a crystal far more than it really does."], "caution": "Some of these results are doubtful; see the notes after them.", "values": {"magnetic_order": "ferromagnetic", "kind_of_order_is_decided_in_this_method": false, "net_moment_μB_per_formula_unit": 13.0, "magnetisation_T": 0.34, "site_moments_μB": {"Co": 2.61, "Mn2": 4.29, "Mn1": 4.35, "O3": 0.04, "O22": 0.04, "O18": 0.04}, "list_of_orders": [{"order": "spins opposed in none of the Co–Mn2 pairs at 2.90 Å, all of the Co–Mn1 pairs at 4.97 Å, all at 4.99 Å and none of the Mn1–Mn2 pairs at 6.08 Å", "energy_meV_per_magnetic_atom": -0.8}, {"order": "spins opposed in none of the Co–Mn2 pairs at 2.90 Å, none of the Co–Mn1 pairs at 4.97 Å, none at 4.99 Å and all of the Mn1–Mn2 pairs at 6.08 Å", "energy_meV_per_magnetic_atom": -0.7}, {"order": "spins opposed in none of the Co–Mn2 pairs at 2.90 Å, none of the Co–Mn1 pairs at 4.97 Å, all at 4.99 Å and half of the Mn1–Mn2 pairs at 6.08 Å", "energy_meV_per_magnetic_atom": -0.6}, {"order": "parallel spins", "energy_meV_per_magnetic_atom": 0}, {"order": "Co opposed to Mn (spins opposed in all of the Co–Mn2 pairs at 2.90 Å, all of the Co–Mn1 pairs at 4.97 Å, all at 4.99 Å and none of the Mn1–Mn2 pairs at 6.08 Å)", "energy_meV_per_magnetic_atom": 1.6}]}, "structure": {"cell": {"a": 8.558, "b": 8.567, "c": 8.568, "alpha": 60.12, "beta": 60.09, "gamma": 60.16}, "sites": [["Co", "1a", 0, 0, 0], ["Mn", "1a", 0.3574, 0.3594, 0.3607], ["Mn", "1a", 0.8583, 0.8627, 0.8634], ["Ti", "1a", 0.2085, 0.2116, 0.2126], ["Ti", "1a", 0.5018, 0.5045, 0.5061], ["Ti", "1a", 0.712, 0.7155, 0.7156], ["P", "1a", 0.1021, 0.4021, 0.8142], ["P", "1a", 0.3155, 0.9027, 0.6051], ["P", "1a", 0.3983, 0.8123, 0.1072], ["P", "1a", 0.602, 0.3188, 0.9036], ["P", "1a", 0.8094, 0.1062, 0.402], ["P", "1a", 0.9005, 0.6043, 0.3196], ["O", "1a", 0.0515, 0.247, 0.8384], ["O", "1a", 0.096, 0.4428, 0.3018], ["O", "1a", 0.127, 0.901, 0.7656], ["O", "1a", 0.1633, 0.3555, 0.9799], ["O", "1a", 0.243, 0.8351, 0.0578], ["O", "1a", 0.2646, 0.4378, 0.619], ["O", "1a", 0.2977, 0.0982, 0.4438], ["O", "1a", 0.3513, 0.9787, 0.1678], ["O", "1a", 0.377, 0.7486, 0.5244], ["O", "1a", 0.4352, 0.6173, 0.2691], ["O", "1a", 0.4407, 0.2998, 0.0994], ["O", "1a", 0.4779, 0.861, 0.6662], ["O", "1a", 0.5207, 0.3803, 0.7498], ["O", "1a", 0.5918, 0.807, 0.9407], ["O", "1a", 0.6139, 0.2679, 0.4396], ["O", "1a", 0.6621, 0.4818, 0.8619], ["O", "1a", 0.7459, 0.5239, 0.3809], ["O", "1a", 0.7632, 0.1313, 0.9008], ["O", "1a", 0.8031, 0.9401, 0.5958], ["O", "1a", 0.8335, 0.0578, 0.2458], ["O", "1a", 0.8583, 0.6654, 0.482], ["O", "1a", 0.8995, 0.7647, 0.1312], ["O", "1a", 0.9366, 0.596, 0.8075], ["O", "1a", 0.9753, 0.1671, 0.3563]], "relaxed_in": "r²SCAN+U (U = 2.3 eV on Co, 1.7 eV on Mn and 1.4 eV on Ti)", "starting_structure": "a calculated one from the Materials Project"}, "ground_state": {"method": "r²SCAN+U", "program": "dft", "energy_above_hull_meV_per_atom": 15}, "notes_on_the_results": {"notes": ["By their coarse meshes of k-points, the list's energies can be several meV off.", "The crystal's structure is within 0.1 Å of space group R3.", "The crystal's relaxation began in space group R3 with 36 atoms in the primitive cell, and didn't keep that symmetry.", "The magnetic order is undecided, since the lowest states are too close to rank with confidence. One of them has opposed spins and no net moment, and the values are for another.", "No state is clearly lower than this one, of those found from 32 collinear starts. The list's distances and energies, per Co or Mn atom, are from rougher runs with fewer k-points, on the structure relaxed from parallel spins. With the full k-points, and relaxed only where that promised a gain, the best other state lies 0.8 meV per Co or Mn atom lower. That is so slight that parallel spins are shown by convention. The list leaves out further states, from −0.5 up.", "The electrons with a U may settle in several states, and this is the lowest that a search found in this cell. The orbitals with a U have less symmetry than the starting structure, and the atoms were free to follow. A run that starts from free atoms' orbitals, with high parallel spins, ends instead in a metal. That lies 26 meV per atom above the lowest state that a search of the orbitals finds, with both on a starting guess that a learned potential had relaxed and DFT hadn't."]}}